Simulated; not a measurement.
{"formula": "Rb2LiLuBr6", "space_group": "Fm-3m", "property": "electric field gradients and quadrupole couplings", "method": {"name": "r²SCAN+rVV10", "program": "dft", "known_error": "In our tests on 74 crystals, 83 quadrupole couplings of various elements lay typically 10% from the measured ones, and within 25% four times in five, though small ones can be far off."}, "notes": ["The gradients are for atoms at rest. Vzz is the tensor's principal value of largest size. A coupling is the size of eQVzz/h, for the isotope's tabulated quadrupole moment Q (Stone, IAEA, INDC(NDS)-0833, 2021).", "Spin–orbit coupling is left out, which can move the gradients at and beside Lu. In our tests it moved some heavy elements' by next to nothing, and Bi's in Bi₂Se₃ by over half.", "The remaining notes are on the crystal's structure and ground state.", "The gap of a halide in r²SCAN+rVV10 is typically 25 to 35% too narrow, by our tests."], "values": {"sites": {"Rb": {"Vzz_1e21_V_per_m2": 0.0}, "Li": {"Vzz_1e21_V_per_m2": 0.0}, "Lu": {"Vzz_1e21_V_per_m2": 0.0}, "Br": {"Vzz_1e21_V_per_m2": 10.6, "asymmetry": 0.0, "Vzz_axis": "along ⟨100⟩ (along its bonds to Li and Lu)", "isotope": "79Br", "quadrupole_coupling_size_MHz": 79.4, "highest_NQR_line_MHz": 39.7}}}, "structure": {"cell": {"a": 10.766}, "sites": [["Rb", "8c", 0.25, 0.25, 0.25], ["Li", "4a", 0, 0, 0], ["Lu", "4b", 0.5, 0.5, 0.5], ["Br", "24e", 0.2483, 0, 0]], "relaxed_in": "r²SCAN+rVV10", "starting_structure": "a calculated one from the Alexandria database"}, "ground_state": {"method": "r²SCAN+rVV10", "program": "dft", "energy_above_hull_meV_per_atom": 0, "magnetic_order": "none"}, "notes_on_the_results": {"notes": ["Among the atoms of Br, Vzz lies along 3 different directions.", "By Löwdin's projections, Br's p orbital along the axis of Vzz holds 1.79 electrons, and the two across it 1.89 each on average. These counts move charge from anions to cations, so they compare only between sites with like neighbours, and to about 0.03 electron. In our tests an imbalance of under 0.2 electron followed the gradient poorly."]}, "run_times": {"this_property": ["r²SCAN+rVV10 single point with electric field gradients (10 atoms, 5×5×5 k-mesh): 17 s on 4 vCPUs (Intel Xeon).", "r²SCAN+rVV10 single point (10 atoms, 5×5×5 k-mesh): 20 s on 4 vCPUs (Intel Xeon).", "Together these used 2.5 vCPU-minutes."]}}